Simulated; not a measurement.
{"formula": "TlAg2GaS4", "space_group": "I-4", "property": "relaxed structure and formation energy", "method": {"name": "r²SCAN", "program": "dft", "known_error": "On compounds other than oxides and halides in our tests, it missed measured formation enthalpies by 0.06 eV per atom and volumes by 1.6% on average. Its competing phases and elements may have used any of our builds. Put on one zero, their energies agreed within 0.13 meV per atom in nine of ten, but about one magnetic run in fifty ended in another state."}, "notes": ["A learned potential took the relaxation's first steps, and DFT finished it. No distortion of lower symmetry was looked for, except any that an order of spins or orbitals brings, so the crystal may be unstable against one.", "The values with spin–orbit coupling rest on a further run, with no atom moved. All the others leave it out.", "The hull is built from a list of measured and predicted phases of these elements, in the same method. Most of those were relaxed by a learned potential and then loosely by DFT, which in a few left the potential's cell as it was.", "In our tests the cohesive energies of 22 transition metals missed by 0.4 eV per atom on average, and a compound carries its elements' errors in proportion.", "Without spin–orbit coupling, which lowers free atoms of Tl, Pb, Bi and Po, the cohesive energy is too high.", "A label such as Ag1 counts that element's sites, in the structure's order.", "The formation energy is relative to hcp Tl, fcc Ag, α-Ga and orthorhombic S₈.", "Our list of phases has no other structure of this formula, so none was compared.", "r²SCAN puts Cu's and Ag's filled d levels too high, so such a compound's gap is typically 0.6 to 1.1 eV too narrow, and can close."], "caution": "Some of these results are doubtful; see the notes after them.", "values": {"formation_energy_eV_per_atom": -0.427, "energy_above_hull_meV_per_atom": 16, "cohesive_energy_eV_per_atom": 3.24, "band_gap_eV": 0.52, "gap_is_direct": true, "least_direct_gap_eV": 0.52, "density_g_per_cm3": 5.44, "volume_Å3_per_atom": 23.58, "magnetic_order": "none", "formation_energy_with_spin_orbit_eV_per_atom": -0.422, "band_gap_with_spin_orbit_eV": 0.51, "least_direct_gap_with_spin_orbit_eV": 0.51, "dimensions_of_bonding": 3, "is_polar": false, "nearest_neighbours_Å": {"Ga–S": 2.29, "Ag–S": 2.54, "Tl–S": 2.56}, "neighbours": {"Tl": "4 S at 2.56 Å [TlS₄ tetrahedron]", "Ag1": "4 S at 2.54 Å [AgS₄ tetrahedron]", "Ag2": "4 S at 2.57 Å [AgS₄ tetrahedron, angles 104 to 120°]", "Ga": "4 S at 2.29 Å [GaS₄ tetrahedron]", "S": "1 Ga at 2.29 Å, 2 Ag at 2.54 and 2.57 Å and 1 Tl at 2.56 Å"}, "lowest_mixture_of_other_formulas": [{"formula": "TlGaS2", "space_group": "C2/c", "share_of_atoms": 0.389, "formation_energy_eV_per_atom": -0.777, "structure_is_from": "the Materials Project"}, {"formula": "AgS2", "space_group": "Pa-3", "share_of_atoms": 0.25, "formation_energy_eV_per_atom": -0.08, "structure_is_by_analogy": true}, {"formula": "TlAg5S3", "space_group": "P6_3/mcm", "share_of_atoms": 0.25, "formation_energy_eV_per_atom": -0.2, "structure_is_from": "our own calculations"}, {"formula": "AgGaS2", "space_group": "I-42d", "share_of_atoms": 0.111, "formation_energy_eV_per_atom": -0.634, "structure_is_from": "the Materials Project"}], "energy_above_that_mixture_meV_per_atom": 16}, "structure": {"cell": {"a": 5.839, "c": 11.067}, "sites": [["Tl", "2a", 0, 0, 0], ["Ag", "2b", 0, 0, 0.5], ["Ag", "2c", 0, 0.5, 0.25], ["Ga", "2d", 0, 0.5, 0.75], ["S", "8g", 0.2284, 0.2683, 0.6345]], "relaxed_in": "r²SCAN", "before_relaxation": {"source": "a calculated one, made by putting other elements into a structure from the Materials Project or the Crystallography Open Database and relaxing it with the learned potential PET-OMat", "space_group": "I-4", "cell": {"a": 5.898, "c": 11.129}, "sites": [["Tl", "2a", 0, 0, 0], ["Ag", "2b", 0, 0, 0.5], ["Ag", "2c", 0, 0.5, 0.25], ["Ga", "2d", 0, 0.5, 0.75], ["S", "8g", 0.228, 0.2654, 0.6345]]}}, "notes_on_the_results": {"notes": ["With a gap as narrow as this crystal's, r²SCAN can put the wrong valley lowest, as it does in Ge.", "Through its 4 S, Tl shares corners with 8 Ag and 4 Ga. Through its 4 S, each Ag shares corners with 4 Tl, 4 Ag (Ag–S–Ag 104°) and 4 Ga. Through its 4 S, Ga shares corners with 4 Tl and 8 Ag.", "No moments survive from a start with parallel spins.", "The band gap is direct, at Γ.", "Spin–orbit coupling changes the gap by at most a third, and on average narrows the direct gaps by under a third of the least one, so the bands are taken not to be inverted by it."]}, "run_times": {"relaxation_and_ground_state": ["The learned potential PET-MAD, first guess at the structure, which DFT may not use (8 atoms): 11 s on 4 vCPUs (Intel Xeon).", "r²SCAN single point, 4 runs (8 atoms): from 9 s (75 k-points) to 18 s (256 k-points) on 4 vCPUs (Intel Xeon), summing to 51 s.", "r²SCAN relaxation (8 atoms, 5×5×5 k-mesh, 5 steps): 14 s on 4 vCPUs (Intel Xeon).", "r²SCAN single point with band energies, 2 runs (8 atoms, 128 k-points): 12 s (bands at 3 k-points) and 33 s (bands at 97 k-points) on 4 vCPUs (Intel Xeon).", "r²SCAN+SOC single point with band energies, 2 runs (8 atoms, 75 k-points): 13 s (bands at 9 k-points) and 17 s (with a search for the band edges over many further k-points) on 16 vCPUs (Intel Xeon).", "Together these used 16 vCPU-minutes."]}}